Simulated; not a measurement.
{"film": "amorphous Sc₂O₃", "guest": "Ni", "charge": "0", "method": "Plane-wave PAW DFT in our DFT code, at Γ, in fixed periodic cells with one added atom of the guest. Many starts were proposed by a learned potential, and r²SCAN found every structure here, with a cutoff of 330 eV, coarse grids and a held total spin. Energies are single points at those structures, with a free spin and the program's search for lower electronic states, in r²SCAN, r²SCAN+rVV10 and PBEsol at 570 eV, and in HSE06 and DD-PBE0 at 510 eV. (The cutoffs are smooth, and the program's warnings quote their upper ends, 10% higher.) Another method may prefer another site, spin or path than r²SCAN's. DD-PBE0 is PBE0 with 1/ε∞ of exact exchange, here 0.23. A full shell with a wide gap was tested for a magnetic state only in r²SCAN. There is no spin–orbit coupling, and no thermal or zero-point term. A cell's highest filled and lowest empty Kohn–Sham levels are given where they lie at the guest, shifted for its images, which can put them outside the gap.", "cells": "The film is modelled by 6 periodic cells, with no surface, which were chosen from 11 for a low energy and a wide gap. First the learned potential PET-MAD-S 1.6 quenched them from the melt at a median rate of about 300 K/ps, with springs to keep hot anions from pairing. r²SCAN, in an earlier build of our DFT code, then aged each by keeping whichever of over 100 local disturbances lowered it, and r²SCAN+rVV10 relaxed it to zero stress. This record uses 2 of them.", "check_against_measurements": "This film and charge haven't been checked. In the method's main check, which it missed, singly charged ions' barriers in SiO₂ and As₂Se₃ were about a quarter too low. Six looser comparisons were from 56% too low to 31% too high, and four disputed or doubtful measurements were missed by factors of 2 to 9.", "known_errors": "Cells' barriers scatter by a median 21% of their mean. A missed chain leaves a barrier too high, and a missed site too low. Searched twice as hard from another seed, 11 barriers under 2.8 eV moved by a mean of 7% (37% at worst). Higher ones are usually too high: 11 moved by a mean of 12% (39% at worst), mostly downwards. The RPA, at r²SCAN's structures, differed from 113 full shells' barriers by a mean of 4%, and VASP's r²SCAN from 14 barriers by 1%. In cells four times as large, 9 barriers at charge +1 moved by a mean of 1.4%, and 3 other saddles weren't found again. Real films have rarer and deeper traps, and other defects, than a few small cells do.", "film_alone": {"atoms_in_a_cell": {"O": 63, "Sc": 42}, "density_g_per_cm3": 3.88, "r²SCAN_permittivity_at_Γ_as_a_median_of_three_cells": {"static": 20.17, "optical": 4.29}, "gap_at_Γ_eV": {"r²SCAN": 4.35, "r²SCAN+rVV10": 4.34, "PBEsol": 3.83, "HSE06": 5.58, "DD-PBE0": 6.14}}, "definitions": "A cell's barrier is the highest top on the lowest chain of hops found that takes the guest from its lowest site to a site at least 10 Å away, and counts from the lowest site. The search, in r²SCAN, pulled the guest from the low sites in many directions, ran elastic bands between some of them, converged the saddles that mattered, and relaxed to both sides of each. The other methods were run only at the first site and r²SCAN's one or two highest tops, so they can miss their own highest. It's that atom's own barrier, with no field and no other defect. The charge is the whole cell's, and the barrier has no correction for its images. The film's strain energy is that of its atoms as they stand, with the guest taken away, over the untouched film. Its lasting change compares the last site with the first, each emptied and relaxed. Two of the film's atoms count as bonded up to 0.33 Å over their covalent radii's sum, unless both are Si, Ge, B or P and they share two or more N, O or C neighbours. A bond is listed as broken or made only if their distance also changes by over 0.5 Å, and a metal's contacts with metals, Si or Ge aren't listed.", "this_charge's_mean_energy_over_the_stablest_at_mid-gap_eV": {"r²SCAN": 1.55, "HSE06": 2.2}, "mean_barrier_eV": {"r²SCAN": 1.66, "r²SCAN+rVV10": 1.67, "PBEsol": 1.47, "HSE06": 1.8, "DD-PBE0": 1.79}, "methods_spread_percent_of_r²SCAN's": 20, "methods_agree_on_the_cells'_order": true, "rates": {"about": "log₁₀ of the rate a second of such a move, from each method's mean barrier, with an assumed prefactor of 10¹³ a second, no field, and the film and the charge unchanged. An error of 0.2 eV is 1.5 powers of ten at 400 °C.", "100 °C": {"r²SCAN": -9.4, "r²SCAN+rVV10": -9.6, "PBEsol": -6.9, "HSE06": -11.3, "DD-PBE0": -11.2, "r²SCAN's_slowest_and_fastest_cells": [-10.4, -8.4]}, "400 °C": {"r²SCAN": 0.6, "r²SCAN+rVV10": 0.5, "PBEsol": 2.0, "HSE06": -0.5, "DD-PBE0": -0.4, "r²SCAN's_slowest_and_fastest_cells": [0.0, 1.1]}}, "by_cell": {"cell 1": {"search": "353 pulls and 19 bands met 92 sites and 32 converged saddles, in 8,799 force calls, of which the last 4,050 gained little or nothing.", "barrier_eV": {"r²SCAN": 1.59, "r²SCAN+rVV10": 1.61, "PBEsol": 1.33, "HSE06": 1.77, "DD-PBE0": 1.76}, "r²SCAN": {"lowest_site": {"film's_bonds_changed": {"broken": {"Sc–O": 1}}, "neighbours_Å": "O 1.80, O 1.83, Sc 2.55, Sc 2.99", "guest's_Bader_charge_e": 0.16, "cell's_moment_μB": 0, "highest_filled_level": {"over_the_film's_valence_edge_eV": 2.41, "share_on_the_guest": 0.83}, "film's_strain_energy_eV": 0.55, "atoms_within_3.6_Å_of_the_guest_xyz": "O 0.30 0.56 1.68; O -0.15 -0.40 -1.78; Sc -1.04 1.54 -1.75; Sc 1.27 -1.98 -1.43; O 2.44 -1.33 0.13; Sc -1.05 -0.65 2.61; O -1.51 2.49 0.07; Sc 2.21 -0.41 1.94; Sc -2.81 0.92 0.48; O 0.96 2.08 -1.96; O -0.26 -3.01 -0.42; Sc -0.02 2.51 1.74; O -2.90 -1.21 0.76; O 2.97 1.16 0.68; O -2.87 0.50 -1.49; O 0.89 -1.68 2.93"}, "highest_top": {"distance_from_the_lowest_site_Å": 3.1, "film's_bonds_changed_since_then": {"broken": {"Sc–O": 5}, "made": {"Sc–O": 4}}, "neighbours_Å": "O 1.89, O 1.95, O 2.03, Sc 2.35, Sc 2.43", "guest's_Bader_charge_e": 0.31, "cell's_moment_μB": 0, "highest_filled_level": {"over_the_film's_valence_edge_eV": 2.89, "share_on_the_guest": 0.76}, "film's_strain_energy_eV": 1.19, "atoms_within_3.6_Å_of_the_guest_xyz": "O -0.14 1.88 0.05; O 1.60 -1.03 -0.44; O -1.63 -1.06 0.57; Sc -1.47 -0.74 -1.69; Sc 0.35 -2.37 0.43; Sc 2.45 0.77 -0.10; O -0.27 0.70 -2.48; O 1.79 0.61 1.93; Sc 0.56 2.28 1.84; O 0.23 -1.91 2.33; Sc -2.44 0.46 1.77; Sc -0.41 2.59 -1.80; O -0.79 1.05 2.93; O -1.27 -2.84 -1.33"}, "hops": [{"top_eV": 1.59, "neighbours_at_the_top_Å": "O 1.89, O 1.95, O 2.03, Sc 2.35, Sc 2.43", "next_site_eV": 0.39, "neighbours_there_Å": "O 1.80, O 1.85, Sc 2.44, Sc 2.50", "guest_moves_Å": 3.7, "film's_largest_move_Å": 0.9, "lesser_sites_passed": 3}, {"top_eV": 1.18, "neighbours_at_the_top_Å": "O 1.83, O 2.02, O 2.22, Sc 2.34, Sc 2.41", "next_site_eV": 0.04, "neighbours_there_Å": "O 1.81, O 1.82, Sc 2.44, Sc 3.09", "guest_moves_Å": 2.1, "film's_largest_move_Å": 0.6}, {"top_eV": 0.84, "top_is": "a site with next to no barrier beside it", "neighbours_at_the_top_Å": "O 1.87, O 1.90, O 2.13, Sc 2.47, O 2.49", "next_site_eV": 0.05, "neighbours_there_Å": "O 1.79, O 1.81, Sc 2.44, Sc 3.13", "guest_moves_Å": 0.0, "film's_largest_move_Å": 0.4, "lesser_sites_passed": 1}, {"top_eV": 1.44, "neighbours_at_the_top_Å": "O 1.90, O 2.04, O 2.21, O 2.35, Sc 2.49, Sc 2.53, Sc 2.60", "next_site_eV": 0.13, "neighbours_there_Å": "O 1.81, O 1.82, O 2.48, Sc 2.56, Sc 2.61", "guest_moves_Å": 4.1, "film's_largest_move_Å": 1.1, "lesser_sites_passed": 3}, {"top_eV": 1.36, "neighbours_at_the_top_Å": "O 1.82, O 2.01, O 2.40, Sc 2.42, O 2.42, Sc 2.81", "next_site_eV": 0.28, "neighbours_there_Å": "O 1.82, O 1.83, O 2.13, Sc 2.48, Sc 2.50", "guest_moves_Å": 2.2, "film's_largest_move_Å": 0.4, "lesser_sites_passed": 1}, {"top_eV": 1.11, "neighbours_at_the_top_Å": "O 1.98, O 2.02, O 2.14, Sc 2.27, O 2.30", "next_site_eV": 0.11, "neighbours_there_Å": "O 1.87, O 1.89, O 2.43, Sc 2.53", "guest_moves_Å": 1.9, "film's_largest_move_Å": 0.6}], "film's_bonds_changed_at_the_end": {"broken": {"Sc–O": 8}, "made": {"Sc–O": 7}}, "lasting_change_in_the_film_eV": 0.36}}, "cell 2": {"search": "568 pulls and 28 bands met 71 sites and 28 converged saddles, in 9,351 force calls, of which the last 3,735 gained little or nothing.", "barrier_eV": {"r²SCAN": 1.74, "r²SCAN+rVV10": 1.74, "PBEsol": 1.6, "HSE06": 1.84, "DD-PBE0": 1.82}, "r²SCAN": {"lowest_site": {"film's_bonds_changed": "none", "neighbours_Å": "O 1.80, O 1.84, Sc 2.48", "guest's_Bader_charge_e": 0.14, "cell's_moment_μB": 0, "highest_filled_level": {"over_the_film's_valence_edge_eV": 2.25, "share_on_the_guest": 0.81}, "film's_strain_energy_eV": 0.64, "atoms_within_3.6_Å_of_the_guest_xyz": "O 0.16 -0.02 -1.79; O -0.43 -0.07 1.79; Sc -1.82 -1.38 0.97; O 2.41 -0.13 1.01; Sc 1.22 1.23 2.01; O 0.13 2.53 0.87; Sc -1.70 0.95 -1.92; Sc -0.53 -1.99 -1.85; O -2.92 -0.46 -0.57; Sc 2.36 -2.00 0.49; O 1.05 -2.86 -0.90; Sc 1.40 1.49 -2.58; O -2.50 2.25 -0.58; O -1.56 -3.20 -0.12; O 3.08 0.59 -1.76"}, "highest_top": {"distance_from_the_lowest_site_Å": 10.0, "film's_bonds_changed_since_then": "none", "neighbours_Å": "O 1.86, O 2.12, O 2.22, O 2.33, Sc 2.38, Sc 2.42", "guest's_Bader_charge_e": 0.27, "cell's_moment_μB": 0, "highest_filled_level": {"over_the_film's_valence_edge_eV": 2.75, "share_on_the_guest": 0.83}, "film's_strain_energy_eV": 0.84, "atoms_within_3.6_Å_of_the_guest_xyz": "O -1.13 1.34 0.63; O 1.85 1.02 0.02; O 0.79 -1.80 1.02; O 0.62 -1.43 -1.73; Sc -2.36 -0.24 0.05; Sc 2.21 -0.85 -0.49; Sc 0.64 2.46 0.93; O -0.42 1.26 -2.62; Sc -0.26 -2.90 -0.46; Sc -0.98 -0.68 -2.78; O -2.02 -2.01 -1.11; Sc -0.40 -1.50 2.67; O -2.13 -1.65 1.57"}, "hops": [{"top_eV": 1.12, "neighbours_at_the_top_Å": "O 1.82, O 1.99, O 2.00, Sc 2.44", "next_site_eV": 0.43, "neighbours_there_Å": "O 1.83, O 1.91, O 2.26, Sc 2.36", "guest_moves_Å": 1.7, "film's_largest_move_Å": 1.3, "lesser_sites_passed": 1}, {"top_eV": 1.51, "neighbours_at_the_top_Å": "O 2.03, O 2.08, O 2.13, Sc 2.48, Sc 2.52, Sc 2.57", "next_site_eV": 0.75, "neighbours_there_Å": "O 1.84, O 1.87, O 2.18, O 2.49, Sc 2.50, Sc 2.61, Sc 3.05", "guest_moves_Å": 3.3, "film's_largest_move_Å": 1.1, "lesser_sites_passed": 1}, {"top_eV": 1.37, "neighbours_at_the_top_Å": "O 1.83, O 1.91, O 2.26, O 2.37, Sc 2.81", "next_site_eV": 0.94, "neighbours_there_Å": "O 1.79, O 1.79, Sc 3.26", "guest_moves_Å": 1.4, "film's_largest_move_Å": 1.3, "lesser_sites_passed": 2}, {"top_eV": 1.36, "neighbours_at_the_top_Å": "O 1.82, O 1.91, O 2.42, Sc 2.86", "next_site_eV": 0.72, "neighbours_there_Å": "O 1.81, O 1.83, O 2.48", "guest_moves_Å": 1.6, "film's_largest_move_Å": 1.3, "lesser_sites_passed": 1}, {"top_eV": 1.63, "neighbours_at_the_top_Å": "O 2.07, O 2.09, O 2.11, O 2.12, Sc 2.47, Sc 2.48, Sc 2.61", "next_site_eV": 0.93, "neighbours_there_Å": "O 1.82, O 1.86, O 2.33, Sc 2.49, Sc 2.51, Sc 2.51", "guest_moves_Å": 2.8, "film's_largest_move_Å": 0.3, "lesser_sites_passed": 1}, {"top_eV": 1.74, "neighbours_at_the_top_Å": "O 1.86, O 2.12, O 2.22, O 2.33, Sc 2.38, Sc 2.42", "next_site_eV": 0.79, "neighbours_there_Å": "O 1.93, O 2.05, O 2.06, O 2.20, Sc 2.44, Sc 2.49, Sc 2.55", "guest_moves_Å": 1.7, "film's_largest_move_Å": 0.3}], "film's_bonds_changed_at_the_end": "none", "lasting_change_in_the_film_eV": 0.0}}}, "run_times": ["further relaxations at one charge, in r²SCAN at the searches' cutoff, in our DFT code, 2 runs (106 atoms): 67 to 68 s each on one H100.", "a stretch of the search for hops, in r²SCAN at the searches' cutoff, in our DFT code, 3 runs (106 atoms): 531 to 1,042 s each on one H100.", "bands that could complete a lower chain, in r²SCAN at the searches' cutoff, in our DFT code, 3 runs (106 atoms): 33 to 61 s each on one H100.", "relaxations of the film with the guest taken out, in r²SCAN at the searches' cutoff, in our DFT code, 3 runs (105 atoms): 113 to 238 s each on 4 vCPUs (AMD EPYC 9755).", "single points in r²SCAN, with the search for lower states, in our DFT code, 8 runs (105 to 106 atoms): 73 to 1,381 s each on 8 vCPUs (AMD EPYC 9755).", "single points in r²SCAN, then r²SCAN+rVV10, then PBEsol, with the search for lower states, in our DFT code, 6 runs (106 atoms): 403 to 542 s each on 8 vCPUs (AMD EPYC 9755).", "single points in HSE06, then DD-PBE0, with the search for lower states, in our DFT code, 6 runs (106 atoms): 36 to 60 s each on one H100."]}